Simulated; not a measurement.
{"formula": "Am2GeMoO8", "space_group": "I-4", "property": "orbital make-up of the electronic states", "method": {"name": "r²SCAN, with Löwdin's projections of the states", "program": "our DFT code", "known_error": "In our tests on 61 crystals, our DFT code and VASP agreed within 0.05 eV on a centre and 1 point on a share nine times in ten, but another choice of orbitals often changes a share by 10 to 60% of itself, and typically moves a centre by 0.1 eV, or by 0.3 for an early metal's d and 0.7 for a metal's p."}, "notes": ["Our DFT code projects the states on free atoms' orbitals, made orthogonal by Löwdin's method, and our own script averages over energy, so counts and shares are approximate.", "A shell's centre is the mean energy of the middle 80% of its filled states, over all its element's atoms, and its marks are the means around their 10% and 90% points. Its count includes its share of the bonds, so a formally empty shell has one too.", "What a shell has below the lowest energy that is counted, as in the 2s bands of N, O and F, is left out, so its count can be short.", "Energies are from the valence-band top, and states are counted down to −12 eV, or −17 for Ge 4s. A shell may have gaps between its marks, so its centre is a mean and needn't be a level. Weight in a distant band can pull a mark far out, and the centre too.", "In reality the 5f states of Am are much changed by spin–orbit coupling and by correlation, which are left out, so their figures are only a rough guide.", "The shares of the highest filled and the lowest empty state are means over any states that are degenerate with them. Those within 0.3 eV can differ, since a flatter band nearby can outweigh that state.", "The rest of the states lies in shells that aren't named, such as most elements' outer s, or in no orbital, as between the atoms. Most metals' empty p shells aren't projected on, so their neighbours' counts and shares take in part of that weight.", "The d shell of Am is wide enough to take in part of the neighbours' states, so its weight in the filled states can be too high.", "The remaining notes are on the crystal's structure and ground state.", "Nearly all the compounds of Am from which the hull is built are copies of like elements' compounds, so a missing competing phase is likelier than usual.", "A partly filled 5f shell has several states in r²SCAN, and a calculation can end in one that is up to 0.1 eV per atom above the lowest, with another gap and another ranking of the magnetic orders. In our tests against measurement, r²SCAN bound trivalent americium too weakly, by about 0.8 eV for each Am atom, and tetravalent by 0.4. So it can make americium divalent where it really isn't.", "The ground state's moments on americium are the spins alone, without the orbital moments that spin–orbit coupling brings. In trivalent americium, the usual kind, the orbital moment cancels the spin, so americium may really have no moment.", "r²SCAN puts the filled 5f levels of americium too high and the empty ones too low, so the real gap may be much wider than r²SCAN's, as it was by 1.5 to 2 eV in our tests of three dioxides.", "With spin–orbit coupling a gap in r²SCAN is usually too narrow, so it needn't be nearer the real one than the gap without.", "r²SCAN can choose the wrong magnetic order, or give one to a crystal that really has none."], "caution": "The crystal's structure or ground state is in some doubt; see the notes after the results.", "structure": {"cell": {"a": 5.207, "c": 11.297}, "sites": [["Am", "2a", 0, 0, 0], ["Am", "2c", 0, 0.5, 0.25], ["Ge", "2b", 0, 0, 0.5], ["Mo", "2d", 0, 0.5, 0.75], ["O", "8g", 0.1504, 0.2487, 0.8323], ["O", "8g", 0.161, 0.7635, 0.4134]], "relaxed_in": "r²SCAN", "starting_structure": "a guess, made by putting other elements into another crystal's structure, with its cell estimated from like compounds, by learned potentials and a fit to DFT's volumes"}, "values": {"filled_shells": {"Am 6d": {"electrons_per_atom": 1.1, "centre_eV": -4.82, "lower_mark_eV": -7.1, "upper_mark_eV": -2.5}, "Am 5f": {"electrons_per_atom": 6.2, "centre_eV": -0.64, "lower_mark_eV": -2.3, "upper_mark_eV": -0.1}, "Ge 4s": {"electrons_per_atom": 0.6, "centre_eV": -8.0, "lower_mark_eV": -8.2, "upper_mark_eV": -6.6}, "Ge 4p": {"electrons_per_atom": 1.0, "centre_eV": -5.1, "lower_mark_eV": -6.5, "upper_mark_eV": -3.7}, "Mo 4d": {"electrons_per_atom": 3.4, "centre_eV": -6.49, "lower_mark_eV": -7.1, "upper_mark_eV": -4.2}, "O 2p": {"electrons_per_atom": 4.8, "centre_eV": -4.15, "lower_mark_eV": -6.8, "upper_mark_eV": -2.2}}, "shares_within_0.3_eV_of_the_valence_band_top_percent": {"Am 5f": 88, "O 2p": 9, "Mo 4d": 1, "Am 6d": 1, "the rest": 1}, "shares_within_0.3_eV_of_the_conduction_band_bottom_percent": {"Am 5f": 76, "Mo 4d": 11, "O 2p": 8, "Am 6d": 2, "the rest": 2}, "shares_of_the_highest_filled_state_percent": {"Am 5f": 82, "O 2p": 15, "Am 6d": 1, "Mo 4d": 1, "the rest": 2}, "shares_of_the_lowest_empty_state_percent": {"Am 5f": 68, "Mo 4d": 20, "O 2p": 8, "Am 6d": 2, "the rest": 2}, "other_spins_edge_below_the_valence_band_top_eV": 1.85, "other_spins_edge_above_the_conduction_band_bottom_eV": 0.92, "top_and_bottom_have_opposite_spins": false}, "ground_state": {"method": "r²SCAN", "program": "our DFT code", "energy_above_hull_meV_per_atom": 0, "magnetic_order": "ferromagnetic", "kind_of_order_is_decided_in_this_method": false}, "notes_on_the_results": {"notes": ["The remaining notes are on the crystal's structure and ground state.", "The magnetic order is undecided, since the lowest states are too close to rank with confidence.", "The gap depends on the order: in r²SCAN and on the same k-points, another state, with opposed spins and no net moment, has a gap that is 0.28 eV wider."]}, "run_times": {"this_property": ["Our DFT code, r²SCAN single point with density of states (12 atoms, 6×6×6 k-mesh, 12×12×12 k-mesh for the density of states, spin-polarised): 2.4 min on 16 vCPUs (Intel Xeon)."]}}